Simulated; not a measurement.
{"formula": "ScCo2", "space_group": "Fd-3m", "property": "a calculation that gave no result", "of": "relaxed structure and ground state", "method": {"name": "vdW-DF3-opt2", "program": "VASP 6.6.1", "in_general": "The crystal is relaxed with density functional theory in VASP, a plane-wave PAW code, using vdW-DF3-opt2, a nonlocal van der Waals functional, with spin. DFT starts from a learned potential's guess (PET-MAD or PET-OMat) where that lies near the starting structure, and from the starting structure too where the guess goes far. A few collinear magnetic orders are tried wherever a moment survives, and the relaxation keeps the starting symmetry unless such an order lowers it. All this is at 0 K, for perfectly ordered crystals, without zero-point energy, spin–orbit coupling or a Hubbard U. VASP gives the energies, forces and stresses, and our own optimiser moves the atoms and the cell, with the stress corrected for the finite cutoff."}, "notes": ["Its times may leave out other runs that it had begun."], "structure": {"relaxed_in": null, "starting_structure": "a measured one from the Crystallography Open Database", "before_relaxation": {"space_group": "Fd-3m", "origin_choice": 2, "cell": {"a": 6.89}, "sites": [["Sc", "8a", 0.125, 0.125, 0.125], ["Co", "16d", 0.5, 0.5, 0.5]]}}, "notes_on_the_results": {"notes": ["The structure did not settle into a minimum."]}, "run_times": {"this_calculation": ["VASP, vdW-DF3-opt2 single point (6 atoms, 4×4×4 k-mesh, spin-polarised, light settings): 68 s on 16 vCPUs (AMD EPYC).", "The learned potential PET-OMat, finite-difference Hessian to precondition DFT's relaxation (6 atoms): 8 s on 4 vCPUs (AMD EPYC).", "VASP, vdW-DF3-opt2 relaxation, unconverged (6 atoms, 6×6×6 k-mesh, spin-polarised, 26 steps): 17 min on 16 vCPUs (AMD EPYC).", "Together these used 4.7 vCPU-hours."]}}